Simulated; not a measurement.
{"formula": "Ag2Sc2HfS6", "space_group": "P-31m", "property": "Seebeck coefficient against doping and temperature", "of": {"carriers": "holes"}, "method": {"name": "Boltzmann equation at a constant relaxation time, on HSE06's bands with spin–orbit coupling, as our own script fitted them to its levels and r²SCAN's", "program": "The DFT code and BoltzTraP2 26.3.1", "known_error": "In our only tests with gaps over 1 eV in r²SCAN, on three oxides and TiCoSb, whose gaps reach 2.2 eV, it fell short of all 14 measured coefficients, typically by a third."}, "notes": ["BoltzTraP2 interpolated the bands from 583 k-points that symmetry leaves distinct, and misses further points near the edges by about 2 meV.", "Each mass is that of one parabolic band with as many holes and the same conductivity or Seebeck coefficient.", "The values without an axis are for grains of all orientations side by side.", "While one sign of carrier conducts, the coefficient depends on how the relaxation time changes with energy, and not on its length. The second set of values has scattering in proportion to the density of states, which in doped crystals missed measurements by more, nearly always falling short, and sometimes had the wrong sign.", "The highest power factor is sought among the dopings of 10¹⁷ to 10²¹ per cm³ that give the coefficient the carriers' own sign, and leave the Fermi level within 0.5 eV of the gap.", "Doping only moves the Fermi level in the static crystal's bands, which is crude at 10²¹ per cm³. Phonon drag and polarons are left out, and whether the crystal can be so doped or so heated isn't calculated.", "The remaining notes are on the crystal's structure and ground state.", "r²SCAN puts Cu's and Ag's filled d levels too high, so such a compound's gap is typically 0.6 to 1.1 eV too narrow, and can close."], "caution": "Some of these results are doubtful; see the notes after them.", "values": {"net_doping_per_cm3": [1e+18, 1e+19, 1e+20, 1e+21], "seebeck_coefficient_microvolt_per_K": {"300 K": [515, 338, 218, 66], "600 K": [684, 487, 297, 110], "900 K": [731, 533, 336, 143]}, "seebeck_coefficient_with_scattering_by_density_of_states_microvolt_per_K": {"300 K": [340, 157, 50, 65], "600 K": [524, 331, 172, 90], "900 K": [627, 431, 248, 106]}, "seebeck_coefficient_by_axis_microvolt_per_K": {"a": {"300 K": [484, 307, 194, 66], "600 K": [668, 471, 285, 111], "900 K": [725, 527, 331, 144]}, "c": {"300 K": [590, 408, 255, 67], "600 K": [706, 508, 311, 110], "900 K": [738, 540, 341, 141]}}, "conductivity_over_relaxation_time_1e18_per_ohm_m_s": {"300 K": [0.053, 0.52, 4.8, 47], "600 K": [0.048, 0.48, 4.7, 46], "900 K": [0.045, 0.45, 4.5, 43]}, "conductivity_over_relaxation_time_by_axis_1e18_per_ohm_m_s": {"a": {"300 K": [0.056, 0.53, 4.4, 36], "600 K": [0.041, 0.41, 3.9, 36], "900 K": [0.037, 0.37, 3.6, 34]}, "c": {"300 K": [0.047, 0.48, 5.8, 70], "600 K": [0.062, 0.62, 6.4, 66], "900 K": [0.063, 0.63, 6.3, 61]}}, "undoped_seebeck_coefficient_microvolt_per_K": {"900 K": 157}, "undoped_seebeck_coefficient_with_scattering_by_density_of_states_microvolt_per_K": {"900 K": 233}, "undoped_seebeck_coefficient_by_axis_microvolt_per_K": {"a": {"900 K": -86}, "c": {"900 K": 616}}, "undoped_conductivity_over_relaxation_time_1e18_per_ohm_m_s": {"900 K": 0.00017}, "undoped_conductivity_over_relaxation_time_by_axis_1e18_per_ohm_m_s": {"a": {"900 K": 0.00017}, "c": {"900 K": 0.00018}}, "undoped_carriers_of_each_sign_per_cm3": {"900 K": 2100000000000000.0}, "fermi_level_below_the_valence_band_top_eV": {"300 K": [-0.06, 0.0, 0.08, 0.2], "600 K": [-0.23, -0.11, 0.02, 0.19], "900 K": [-0.42, -0.24, -0.06, 0.17]}, "conductivity_mass_in_electron_masses": {"300 K": [0.53, 0.55, 0.58, 0.59], "600 K": [0.59, 0.59, 0.59, 0.62], "900 K": [0.62, 0.62, 0.62, 0.66]}, "seebeck_mass_in_electron_masses": {"300 K": [1.2, 1.4, 2.4, 2.3], "600 K": [2.2, 2.2, 2.3, 2.0], "900 K": [2.1, 2.1, 2.1, 1.9]}, "highest_power_factor_over_relaxation_time_1e10_W_per_m_K2_s": {"300 K": 34, "600 K": 65, "900 K": 91}, "doping_at_that_power_factor_per_cm3": {"300 K": 4e+20, "600 K": 5e+20, "900 K": 7e+20}, "seebeck_coefficient_at_that_power_factor_microvolt_per_K": {"300 K": 141, "600 K": 167, "900 K": 174}, "gap_of_these_bands_eV": 1.82}, "structure": {"cell": {"a": 6.383, "c": 6.392}, "sites": [["Ag", "2c", "1/3", "2/3", 0], ["Sc", "2d", "1/3", "2/3", 0.5], ["Hf", "1b", 0, 0, 0.5], ["S", "6k", 0.3284, 0, 0.2735]], "relaxed_in": "r²SCAN", "starting_structure": "a calculated one from the Alexandria database"}, "ground_state": {"method": "r²SCAN", "program": "dft", "energy_above_hull_meV_per_atom": 20, "magnetic_order": "none"}, "notes_on_the_results": {"notes": ["The bands are r²SCAN's, corrected by a fit to HSE06's own levels at 40 k-points. Near the edges the fit misses a point that is left out of it by about 3 meV, on average.", "The bands have a gap of 1.82 eV, against a gap of 1.23 eV in r²SCAN with spin–orbit coupling.", "Within 0.3 eV of their top, the valence bands have maxima at A (one valley), at A (one valley, 0.07 eV lower), at M (one valley, 0.10 eV lower) and at M (2 valleys, 0.11 eV lower). Valleys with a barrier of under 15 meV between them count as one.", "The undoped values hang on the gap, and the coefficient above all on the assumption that electrons and holes have the same relaxation time. At 900 K they hold only for a perfect crystal, since a real one's defects can outnumber so few carriers. At 900 K the coefficient can be tens of μV/K off, since the sums count no state over 18 kT from the Fermi level. At 300 and 600 K the gap is too wide for the sums to give them.", "The remaining notes are on the crystal's structure and ground state.", "The crystal's relaxation began in space group C2/m with 11 atoms in the primitive cell, and ended within 0.03 Å of the higher symmetry of space group P-31m."]}, "run_times": {"this_property": ["r²SCAN+SOC single point with band energies, 10 runs (11 atoms, 36 k-points): from 6 s (bands at 4 k-points) to 51 s (bands at 100 k-points) on 16 vCPUs, summing to 3.7 min.", "Gaussian-process model of a hybrid's correction to the bands, 3 runs: 2 to 3 s each on 4 vCPUs (AMD EPYC), summing to 7 s.", "HSE06+SOC single point with band energies, 2 runs (11 atoms, 3×3×3 k-mesh, light settings): 3.5 min (bands at 12 k-points) and 4.1 min (bands at 18 k-points) on 16 vCPUs (Intel Xeon).", "BoltzTraP2, band interpolation and Boltzmann transport (11 atoms, 7 bands, 583 irreducible k-points): 7 s on 4 vCPUs (AMD EPYC).", "BoltzTraP2, band interpolation and search for valleys (11 atoms, 7 bands, 583 irreducible k-points): 5 s on 4 vCPUs (AMD EPYC).", "Together these used 3.0 vCPU-hours."]}}